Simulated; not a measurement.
{"material": "amorphous SiO₂/largely crystalline HfO₂ with an oxide layer of 75% Nb and 25% Mg", "family": "dipole layers between amorphous silica and largely crystalline hafnia", "design": {"dopant": "Mg", "codopant": "Nb", "share": 75}, "added_cations_1e14_per_cm2": {"Mg": 1.81, "Nb": 5.44}, "method": "Learned potentials made this structure. NEP89 quenched the two films, and PET-MAD relaxed them, and then, with every mass set to 25 u, melted the middle of the stack at 5000 K, held it at 3200 K for 4.5 ps, cooled it to 1400 K in 9 ps and then to 100 K, and relaxed it. r²SCAN at 500 eV (PAW, Γ point, dipole correction) then relaxed it for up to 12 steps, towards 0.12 eV/Å. Atoms tagged 0 stayed where the potentials put them, and those tagged 2 moved as one body. The undoped stacks' and crystalline oxides' values were calculated beforehand in the DFT code, with the same PAW files. A threshold shift is the vacuum step of a blank, which is the same stack with a layer of HfO₂, less this stack's.", "check_against_measurements": "This method missed its check: for six elements, differences between mean shifts were 0.32 V off, where 0.25 was allowed and predicting no change gives 0.44. That supports a large change's direction, and not its size. The other quantities are unchecked. No measured shift was compared for Nb.", "limits": "There is no silicon channel, gate metal or fixed charge, and the layer was put at the interface by hand. The potentials have no explicit long-range electrostatics. PET-MAD's energies favour large dipoles more than r²SCAN's do, so it probably exaggerates differences between layers. The slab's free faces can set its gap. The melt's height is fixed by an assumed volume for each oxide, which the added thickness mostly repeats.", "note": "This is one small glass. Its step scatters from glass to glass by 0.6 to 1.2 V, depending on the layer, so only the mean of many is a prediction. A state's shares are as the DFT code divides it among the atoms, and another division would give other shares.", "zero_of_the_shifts": "The blank only adds HfO₂ to HfO₂, which should shift nothing, yet its vacuum step lies 0.26 ± 0.05 V from that of the stack with no layer, for an unknown cause. So the zero of these shifts is unsure by about that much, and those from the blank were mostly more negative than the measured ones. This layer's mean shift is negative from the blank and positive from the stack with no layer, so the calculation doesn't show which way it moves a threshold.", "threshold_shift_of_all_cells_V": {"mean": -0.23, "standard_error": 0.07, "cells": 128, "mean_from_the_stack_with_no_layer": 0.035}, "r2SCAN": {"vacuum_step_hafnia_less_silica_eV": -1.429, "slab_gap_eV": 3.56, "highest_filled_state_shares": {"O": 0.95, "Si": 0.01, "Hf": 0.04, "Nb": 0.01, "Mg": 0.0}, "lowest_empty_state_shares": {"O": 0.31, "Si": 0.01, "Hf": 0.03, "Nb": 0.65, "Mg": 0.0}, "threshold_shift_V": -0.429, "largest_force_left_eV_per_angstrom": 0.522, "dopants": {"Mg": {"effective_coordination_number": 4.08, "oxygen_bond_angstrom": 1.98, "share_of_its_oxygens_on_Si": 0.33, "share_of_its_oxygens_on_Hf": 0.44}, "Nb": {"effective_coordination_number": 4.4, "oxygen_bond_angstrom": 1.895, "share_of_its_oxygens_on_Si": 0.38, "share_of_its_oxygens_on_Hf": 0.42}}, "Si_O_Si_bridges": 41, "oxygens_on_one_Si": 14, "O_O_bonds": 0}, "structure_from_the_learned_potentials": {"cell_angstrom": [10.5, 10.5, 30.0], "elements": "O O Si O Si O O O O O Si Si O O O O O O O Si O O Si O O O O O Si O O O O Si O Si O Si O O Si O O O Si O O O Si O Si Si Si Si Si O O O O O O O O O Si Si Si Si O Si O Si Hf O O O Hf Hf O O O O O O Hf Hf O O O O O O O O O O O O O O O Hf Hf O O Hf Hf O O Hf Hf O O O Hf O O Hf Hf Hf O Hf O O O O O Hf O O Hf Hf O Hf O O O O Hf Hf O O Hf Hf O O Nb O O O O O O Nb O Mg Nb O O O Nb O O O O O Mg Nb Nb", "tags": "0001001101111000001110110011010100000101011001001011111111001111100000001122122121212221211112212222221121111222212211221121211222112111121211121111111111111111111111111", "positions_angstrom": [[3.497, 2.172, 6.565], [4.709, 10.22, 8.892], [0.591, 2.062, 8.927], [7.382, 2.524, 9.66], [2.102, 1.363, 6.575], [1.678, 7.81, 5.467], [0.768, 1.852, 10.515], [3.057, 1.769, 13.386], [9.574, 1.588, 8.583], [8.889, 0.695, 10.837], [6.047, 3.389, 9.478], [10.268, 6.375, 12.336], [5.584, 3.883, 10.932], [1.025, 2.388, 5.91], [9.637, 4.157, 6.658], [4.038, 8.484, 6.119], [7.383, 0.137, 8.534], [5.687, 0.768, 6.725], [6.104, 6.5, 11.363], [5.06, 5.272, 11.562], [10.103, 6.111, 10.745], [10.448, 8.305, 9.2], [4.926, 9.844, 10.483], [9.733, 7.904, 12.72], [1.365, 6.654, 7.848], [8.922, 6.267, 8.279], [8.151, 7.683, 10.329], [2.136, 7.614, 10.148], [2.509, 8.99, 6.225], [0.608, 10.01, 11.858], [2.26, 10.498, 5.7], [4.448, 0.519, 11.46], [4.19, 7.248, 8.496], [8.236, 1.189, 9.402], [9.948, 6.637, 5.932], [6.011, 10.142, 7.866], [7.526, 5.428, 6.238], [3.689, 7.204, 10.033], [5.747, 3.474, 6.64], [4.242, 8.433, 10.893], [4.978, 2.168, 7.18], [9.984, 4.367, 15.57], [9.452, 5.262, 13.184], [4.911, 2.234, 8.823], [9.001, 5.64, 6.787], [7.212, 8.136, 12.9], [5.216, 6.1, 6.6], [1.629, 1.094, 8.124], [8.812, 4.482, 14.49], [0.963, 3.523, 8.287], [8.549, 8.607, 13.642], [9.423, 7.074, 9.589], [3.91, 0.499, 13.013], [0.818, 4.241, 16.457], [6.928, 7.91, 11.33], [3.8, 5.743, 10.655], [4.537, 4.943, 13.046], [1.144, 5.63, 17.145], [6.573, 4.87, 8.693], [2.074, 9.091, 7.778], [10.07, 8.756, 17.535], [6.441, 9.366, 10.775], [10.364, 1.762, 12.937], [5.146, 0.3, 14.058], [10.357, 0.952, 11.547], [6.244, 4.941, 7.086], [4.938, 7.596, 7.128], [1.471, 7.997, 8.773], [6.199, 8.6, 7.4], [1.042, 6.544, 6.249], [1.518, 5.007, 5.965], [0.704, 3.779, 6.685], [9.918, 9.54, 20.246], [4.606, 10.002, 20.26], [6.434, 6.492, 22.717], [9.934, 3.969, 22.528], [6.463, 3.403, 20.484], [8.183, 5.377, 23.01], [8.179, 9.256, 24.463], [0.927, 8.866, 14.739], [6.434, 3.968, 22.526], [5.126, 6.163, 17.433], [2.933, 6.492, 22.719], [8.178, 10.474, 20.952], [4.683, 5.378, 23.009], [1.182, 0.129, 22.995], [8.186, 6.817, 24.53], [8.543, 2.879, 19.689], [9.932, 1.249, 22.709], [0.848, 8.034, 20.111], [3.061, 5.005, 18.941], [8.095, 5.017, 20.984], [2.003, 10.277, 18.315], [4.681, 9.257, 24.467], [4.683, 6.816, 24.533], [8.208, 0.653, 16.249], [6.43, 9.22, 22.514], [4.681, 4.003, 24.478], [9.933, 6.495, 22.708], [4.681, 1.561, 24.524], [9.933, 9.223, 22.512], [6.434, 7.967, 24.1], [1.39, 6.299, 19.049], [3.499, 7.319, 20.154], [2.933, 9.218, 22.513], [9.964, 4.03, 20.468], [1.134, 1.584, 18.767], [2.377, 7.798, 18.038], [7.394, 3.265, 17.166], [1.182, 5.377, 23.008], [9.933, 7.965, 24.094], [1.184, 4.003, 24.48], [1.182, 1.561, 24.526], [7.784, 6.599, 17.458], [2.933, 7.966, 24.1], [2.932, 1.244, 22.708], [9.793, 0.628, 18.881], [1.467, 8.986, 16.816], [9.933, 2.711, 24.107], [6.432, 2.71, 24.106], [4.659, 2.539, 20.787], [8.124, 8.541, 16.93], [8.182, 4.003, 24.482], [6.469, 1.609, 19.462], [2.931, 3.968, 22.524], [7.529, 5.239, 15.13], [9.891, 5.604, 19.18], [4.681, 0.128, 22.994], [1.178, 6.816, 24.53], [6.432, 1.244, 22.711], [7.988, 1.433, 18.226], [2.988, 3.608, 20.431], [8.182, 1.561, 24.528], [2.626, 9.121, 20.004], [1.22, 10.483, 20.812], [8.496, 8.075, 20.2], [6.443, 4.823, 18.978], [1.181, 9.256, 24.466], [7.987, 6.342, 19.452], [8.182, 0.131, 22.994], [5.117, 0.829, 17.2], [1.295, 5.182, 20.865], [6.61, 9.361, 20.238], [2.933, 2.71, 24.104], [1.004, 2.705, 20.425], [3.34, 6.379, 15.171], [9.106, 1.227, 14.692], [0.602, 3.04, 17.528], [5.067, 4.14, 15.844], [1.972, 3.805, 15.277], [8.364, 2.936, 14.211], [6.138, 7.428, 19.75], [0.263, 1.213, 15.43], [4.975, 10.127, 15.866], [3.024, 9.565, 13.073], [4.614, 1.214, 19.103], [4.68, 6.158, 19.242], [6.236, 8.82, 16.146], [3.001, 2.234, 18.907], [1.324, 6.738, 12.718], [6.592, 4.876, 16.789], [3.248, 9.528, 15.95], [4.795, 5.019, 20.866], [8.701, 10.218, 13.594], [7.382, 9.845, 18.439], [8.712, 8.087, 15.119], [1.403, 2.172, 14.128], [1.378, 8.698, 13.015], [3.674, 4.766, 14.753]]}, "structure_after_r2SCAN": {"cell_angstrom": [10.5, 10.5, 30.0], "elements": "O O Si O Si O O O O O Si Si O O O O O O O Si O O Si O O O O O Si O O O O Si O Si O Si O O Si O O O Si O O O Si O Si Si Si Si Si O O O O O O O O O Si Si Si Si O Si O Si Hf O O O Hf Hf O O O O O O Hf Hf O O O O O O O O O O O O O O O Hf Hf O O Hf Hf O O Hf Hf O O O Hf O O Hf Hf Hf O Hf O O O O O Hf O O Hf Hf O Hf O O O O Hf Hf O O Hf Hf O O Nb O O O O O O Nb O Mg Nb O O O Nb O O O O O Mg Nb Nb", "tags": "0001001101111000001110110011010100000101011001001011111111001111100000001122122121212221211112212222221121111222212211221121211222112111121211121111111111111111111111111", "positions_angstrom": [[3.497, 2.172, 6.565], [4.709, 10.22, 8.892], [0.591, 2.062, 8.927], [7.376, 2.522, 9.659], [2.102, 1.363, 6.575], [1.678, 7.81, 5.467], [0.78, 1.904, 10.512], [3.002, 1.849, 13.299], [9.574, 1.588, 8.583], [8.905, 0.728, 10.841], [6.046, 3.391, 9.478], [10.303, 6.535, 12.343], [5.586, 3.908, 10.924], [1.025, 2.388, 5.91], [9.637, 4.157, 6.658], [4.038, 8.484, 6.119], [7.383, 0.137, 8.534], [5.687, 0.768, 6.725], [6.116, 6.529, 11.399], [5.075, 5.293, 11.57], [10.132, 6.203, 10.766], [10.448, 8.305, 9.2], [4.926, 9.874, 10.489], [9.743, 8.051, 12.764], [1.365, 6.654, 7.848], [8.922, 6.267, 8.279], [8.133, 7.691, 10.316], [2.144, 7.632, 10.143], [2.509, 8.99, 6.225], [0.65, 10.144, 11.918], [2.26, 10.498, 5.7], [4.471, 0.574, 11.442], [4.19, 7.248, 8.496], [8.236, 1.189, 9.402], [9.948, 6.637, 5.932], [6.011, 10.142, 7.866], [7.526, 5.428, 6.238], [3.696, 7.23, 10.039], [5.747, 3.474, 6.64], [4.234, 8.467, 10.9], [4.978, 2.168, 7.18], [10.174, 4.473, 15.469], [9.514, 5.389, 13.156], [4.911, 2.234, 8.823], [9.001, 5.64, 6.787], [7.227, 8.22, 12.898], [5.216, 6.1, 6.6], [1.629, 1.094, 8.124], [8.922, 4.661, 14.496], [0.963, 3.523, 8.287], [8.534, 8.799, 13.619], [9.414, 7.093, 9.585], [3.921, 0.626, 12.987], [0.94, 4.307, 16.453], [6.932, 7.941, 11.336], [3.812, 5.777, 10.679], [4.593, 4.958, 13.064], [1.204, 5.6, 17.291], [6.573, 4.87, 8.693], [2.074, 9.091, 7.778], [9.941, 9.304, 17.632], [6.44, 9.388, 10.764], [10.323, 1.932, 12.911], [5.174, 0.593, 14.028], [10.356, 1.048, 11.56], [6.244, 4.941, 7.086], [4.938, 7.596, 7.128], [1.471, 7.997, 8.773], [6.199, 8.6, 7.4], [1.042, 6.544, 6.249], [1.518, 5.007, 5.965], [0.704, 3.779, 6.685], [9.98, 10.001, 20.242], [4.714, 10.616, 20.428], [6.535, 7.081, 22.724], [10.035, 4.558, 22.534], [6.601, 3.973, 20.495], [8.285, 5.966, 23.016], [8.281, 9.845, 24.47], [0.921, 9.093, 14.75], [6.535, 4.557, 22.532], [5.246, 6.589, 17.358], [3.034, 7.08, 22.726], [8.269, 11.027, 20.963], [4.784, 5.967, 23.016], [1.283, 0.718, 23.002], [8.288, 7.406, 24.536], [8.689, 3.412, 19.74], [10.034, 1.838, 22.716], [0.991, 8.594, 20.086], [3.197, 5.531, 18.911], [8.19, 5.594, 20.98], [2.143, 10.64, 18.492], [4.782, 9.846, 24.474], [4.785, 7.405, 24.539], [8.205, 0.929, 16.231], [6.532, 9.809, 22.52], [4.783, 4.592, 24.485], [10.035, 7.084, 22.714], [4.782, 2.15, 24.531], [10.035, 9.812, 22.518], [6.535, 8.556, 24.106], [1.507, 6.829, 18.878], [3.475, 7.977, 19.641], [3.034, 9.807, 22.52], [10.085, 4.637, 20.477], [1.278, 1.968, 18.953], [2.011, 8.077, 17.455], [7.614, 3.733, 17.211], [1.283, 5.966, 23.015], [10.035, 8.554, 24.101], [1.285, 4.592, 24.487], [1.284, 2.15, 24.533], [7.825, 7.106, 17.449], [3.034, 8.555, 24.107], [3.034, 1.833, 22.714], [9.887, 1.098, 18.938], [1.296, 9.65, 16.755], [10.034, 3.3, 24.114], [6.534, 3.299, 24.112], [4.785, 3.176, 20.787], [8.041, 9.127, 16.91], [8.283, 4.592, 24.488], [6.583, 2.205, 19.452], [3.033, 4.556, 22.531], [7.751, 5.568, 15.154], [9.98, 6.222, 19.191], [4.783, 0.717, 23.0], [1.28, 7.405, 24.536], [6.534, 1.833, 22.718], [8.123, 1.941, 18.278], [3.08, 4.2, 20.436], [8.284, 2.15, 24.534], [2.732, 9.723, 20.25], [1.254, 11.081, 20.871], [8.524, 8.591, 20.321], [6.563, 5.348, 18.968], [1.283, 9.845, 24.473], [8.08, 6.9, 19.432], [8.284, 0.72, 23.001], [5.149, 1.394, 17.18], [1.415, 5.768, 20.856], [6.699, 9.886, 20.301], [3.034, 3.299, 24.11], [1.101, 3.305, 20.441], [3.364, 6.528, 15.041], [9.094, 1.402, 14.629], [0.643, 3.041, 17.412], [5.272, 4.505, 15.898], [2.132, 3.899, 15.309], [8.368, 3.146, 14.241], [6.184, 7.986, 19.711], [0.264, 1.238, 15.361], [4.902, 10.648, 15.904], [3.118, 9.652, 13.128], [4.735, 1.783, 19.115], [4.795, 6.687, 19.139], [6.058, 9.272, 16.311], [3.089, 2.756, 18.968], [1.35, 6.9, 12.736], [6.78, 5.328, 16.796], [3.11, 10.27, 15.971], [4.87, 5.688, 20.866], [8.629, 10.425, 13.513], [7.398, 10.4, 18.501], [8.633, 8.477, 15.157], [1.424, 2.294, 14.115], [1.439, 8.847, 13.063], [3.803, 4.904, 14.802]]}, "run_times": ["melt and quench of 2 cells with the learned potential PET-MAD, 64 runs (169 atoms): 3,470 to 7,090 s each on 4 vCPUs (AMD EPYC, Intel Xeon).", "r²SCAN relaxation, 128 runs (169 atoms): 114 to 1,054 s each on 16 vCPUs (AMD EPYC, Intel Xeon).", "HSE06 single point, 4 runs (169 atoms): 475 to 845 s each on 16 vCPUs (AMD EPYC, Intel Xeon)."]}